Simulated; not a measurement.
{"formula": "Ba3PdAg", "space_group": "Cmcm", "property": "plasma frequency and Fermi velocity", "method": {"name": "r²SCAN", "program": "The DFT code and BoltzTraP2 26.3.1", "known_error": "In our tests on 28 metals, its plasma frequencies missed the measured ones by 13% in the median and were mostly too high, most of all in the magnets Fe and FeSn, at 1.7 and 2.6 times the measured."}, "notes": ["BoltzTraP2 interpolated the bands from 1680 irreducible k-points. The sums over the Fermi surface are at 300 K, without spin–orbit coupling. The plasma frequency is Drude's, unscreened. All electrons are taken to have one mean free path λ, which isn't calculated. Correlations that make electrons heavier are left out."], "structure": {"cell": {"a": 4.639, "b": 15.142, "c": 11.553}, "sites": [["Ba", "4c", 0, 0.0827, 0.25], ["Ba", "8f", 0, 0.3645, 0.061], ["Pd", "4a", 0, 0, 0], ["Ag", "4c", 0, 0.7495, 0.25]], "relaxed_in": "r²SCAN", "starting_structure": "a calculated one from the Alexandria database"}, "values": {"plasma_frequency_eV": 2.25, "rms_fermi_velocity_1e5_m_per_s": 3.4, "resistivity_times_mean_free_path_1e-16_ohm_m2": 35.4, "lowest_plasma_frequency_eV": 1.69, "highest_plasma_frequency_eV": 3.02, "resistivity_times_mean_free_path_along_best_axis_1e-16_ohm_m2": 20.2, "resistivity_times_mean_free_path_along_worst_axis_1e-16_ohm_m2": 62.2}, "ground_state": {"method": "r²SCAN", "program": "dft", "energy_above_hull_meV_per_atom": 34, "magnetic_order": "none"}, "notes_on_the_results": {"notes": ["The plasma frequency is 3.02 eV along c, 1.82 along a and 1.69 along b, with a root mean square of 2.25. On their own k-mesh, these sums have 0.68 states per eV and atom at the Fermi level.", "The resistivity times λ is 20.2 × 10⁻¹⁶ Ω m² along c, 51.9 along a and 62.2 along b, with a harmonic mean of 35.4."]}, "run_times": {"this_property": ["r²SCAN single point with band energies, 10 runs (10 atoms, 120 k-points): from 12 s (bands at 48 k-points) to 45 s (bands at 840 k-points) on 16 vCPUs (AMD EPYC), summing to 5.0 min.", "BoltzTraP2, band interpolation and Boltzmann transport, 5 runs (10 atoms, 7 bands): from 2 s (48 irreducible k-points) to 14 s (1,680 irreducible k-points) on 4 vCPUs (AMD EPYC), summing to 27 s.", "Together these used 81 vCPU-minutes."]}}